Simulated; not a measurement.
{"formula": "Ag2Cr2AsS6", "space_group": "C2/m", "property": "orbital make-up of the electronic states", "method": {"name": "r²SCAN, with Löwdin's projections of the states", "program": "our DFT code", "known_error": "In our tests on 61 crystals, our DFT code and VASP agreed within 0.05 eV on a centre and 1 point on a share nine times in ten, but another choice of orbitals often changes a share by 10 to 60% of itself, and typically moves a centre by 0.1 eV, or by 0.3 for an early metal's d and 0.7 for a metal's p."}, "notes": ["Our DFT code projects the states on free atoms' orbitals, made orthogonal by Löwdin's method, and our own script averages over energy, so counts and shares are approximate.", "A shell's centre is the mean energy of the middle 80% of its filled states, over all its element's atoms, and its marks are the means around their 10% and 90% points. Its count includes its share of the bonds, so a formally empty shell has one too.", "Energies are from the valence-band top, and states are counted down to −12 eV, or −17 for Cr 3d, As 4s, As 4p and S 3p. A shell may have gaps between its marks, so its centre is a mean and needn't be a level. Weight in a distant band can pull a mark far out, and the centre too.", "The shares of the highest filled and the lowest empty state are means over any states that are degenerate with them. Those within 0.3 eV can differ, since a flatter band nearby can outweigh that state.", "The rest of the states lies in shells that aren't named, such as most elements' outer s, or in no orbital, as between the atoms. Most metals' empty p shells aren't projected on, so their neighbours' counts and shares take in part of that weight.", "The remaining notes are on the crystal's structure and ground state.", "r²SCAN can choose the wrong magnetic order, or give one to a crystal that really has none."], "caution": "The crystal's structure or ground state is in some doubt; see the notes after the results.", "structure": {"cell": {"a": 6.128, "b": 10.544, "c": 6.986, "beta": 92.98}, "sites": [["Ag", "4g", 0, 0.1484, 0], ["Cr", "4h", 0, 0.3384, 0.5], ["As", "2c", 0, 0, 0.5], ["S", "4i", 0.3484, 0, 0.6888], ["S", "8j", 0.1605, 0.1715, 0.3155]], "relaxed_in": "r²SCAN", "starting_structure": "a calculated one from the Alexandria database"}, "values": {"filled_shells": {"Ag 4d": {"electrons_per_atom": 9.8, "centre_eV": -3.78, "lower_mark_eV": -5.1, "upper_mark_eV": -2.5}, "Cr 3d": {"electrons_per_atom": 4.7, "centre_eV": -2.4, "lower_mark_eV": -5.8, "upper_mark_eV": -0.9}, "As 4s": {"electrons_per_atom": 1.8, "centre_eV": -10.77, "lower_mark_eV": -15.4, "upper_mark_eV": -1.6}, "As 4p": {"electrons_per_atom": 2.6, "centre_eV": null, "lower_mark_eV": null, "upper_mark_eV": -2.4}, "S 3p": {"electrons_per_atom": 4.6, "centre_eV": -3.28, "lower_mark_eV": -5.9, "upper_mark_eV": -1.1}}, "shares_within_0.3_eV_of_the_valence_band_top_percent": {"S 3p": 60, "As 4s": 18, "Cr 3d": 15, "Ag 4d": 3, "the rest": 4}, "shares_within_0.3_eV_of_the_conduction_band_bottom_percent": {"S 3p": 58, "Cr 3d": 16, "As 4s": 15, "Ag 4d": 2, "the rest": 9}, "shares_of_the_highest_filled_state_percent": {"S 3p": 62, "As 4s": 17, "Cr 3d": 14, "Ag 4d": 3, "the rest": 4}, "shares_of_the_lowest_empty_state_percent": {"S 3p": 59, "As 4s": 15, "Cr 3d": 13, "Ag 4d": 2, "As 4p": 1, "the rest": 9}}, "ground_state": {"method": "r²SCAN", "program": "our DFT code", "energy_above_hull_meV_per_atom": 38, "magnetic_order": "antiferromagnetic"}, "repeats": [{"of": "the analysis of the shells", "report": ["Where the record gives no value, any figure that this repeat has for it isn't a value either.", "Our own script projected VASP's r²SCAN states of our DFT code's structure on free atoms' orbitals, made orthogonal by Löwdin's method, so counts and shares are approximate.", "Filled states per atom, of the shells that this analysis covers, with their centre, and in brackets their mean energies around the 10% and the 90% mark: Ag 4d, 9.8 electrons at −3.77 eV (−5.05 to −2.48); Cr 3d, 4.7 electrons at −2.40 eV (−5.81 to −0.94); As 4s, 1.8 electrons at −10.86 eV (−15.37 to −1.74); As 4p, 2.6 electrons at −6.31 eV (−13.49 to −2.41); S 3p, 4.6 electrons at −3.28 eV (−5.86 to −1.10).", "Energies are from the valence-band top, and states are counted down to −12 eV, or −17 for Cr 3d, As 4s, As 4p and S 3p. A shell may have gaps between its marks, and a little weight in a distant band can pull either one far out."]}, {"of": "the analysis of the band edges", "report": ["Where the record gives no value, any figure that this repeat has for it isn't a value either.", "Our own script projected VASP's r²SCAN states of our DFT code's structure on free atoms' orbitals, made orthogonal by Löwdin's method, so counts and shares are approximate.", "States within 0.3 eV of the valence-band top: 60% S 3p, 17% As 4s, 15% Cr 3d, 3% Ag 4d and 4% in other orbitals. The highest filled state itself is 62% S 3p, 17% As 4s, 15% Cr 3d, 3% Ag 4d and 4% in other orbitals.", "States within 0.3 eV of the conduction-band bottom: 58% S 3p, 16% Cr 3d, 14% As 4s, 2% Ag 4d and 9% in other orbitals. The lowest empty state itself is 60% S 3p, 15% As 4s, 13% Cr 3d, 2% Ag 4d, 1% As 4p and 9% in other orbitals.", "The analysis covers only Ag 4d, Cr 3d, As 4s, As 4p and S 3p, so any other shell, such as the s of Ag and Cr, counts among the other orbitals, however large its part."]}], "notes_on_the_results": {"notes": ["Part of As 4p lies far down, among the s bands, which pull its lower mark down to −13.5 eV, and can pull its centre too, which comes out at −6.30 eV, so neither is given as a value.", "The remaining notes are on the crystal's structure and ground state.", "Without a U, the gap in r²SCAN of a compound with moments on an open d shell can be several times too narrow."]}, "run_times": {"this_property": ["Our DFT code, r²SCAN single point with density of states (22 atoms, 108 k-points, 484-point k-mesh for the density of states, spin-polarised): 78 s on 16 vCPUs (AMD EPYC)."]}}